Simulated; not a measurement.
{"series": "Core levels after adsorption of the secondary amines on bare NiAl(110)", "what_changes": "the alkyl groups", "about": "These values are gathered from the members' own records, and the series may have further members that aren't given here. A pair of members is compared in the methods that have both. The methods disagree on it if two put it in opposite orders, each by more than any stated margin, and it's otherwise too close to tell if one is within that margin. Signs are counted likewise. A percentage is null where the mean size is within the margin. Agreement between methods doesn't show that they're right.", "quantities": [{"quantity": "N 1s binding energy from the Fermi level, in eV", "methods_and_checks": ["Plane-wave PAW DFT in VASP 6.6.1, as the difference of total energies with and without a core hole, corrected on a surface for the hole's periodic images. Each functional takes the same structure, which r²SCAN+rVV10 in our DFT code relaxed, mostly from a learned potential's proposal. Each element's binding energies are tied to one measured line, so the functionals' agreement on their size shows little, and it's their changes between members that test them. The runs have a frozen core, and on our test molecules r²SCAN's 2p shifts of Al, Si, P and S were on average 6 to 7% larger than all-electron PySCF's, by up to 0.6 eV, and some metals' were off by as large a share or more. A small shift whose initial- and final-state parts nearly cancel can be off by a larger one. A member with unlike atoms of an element gives the sort that its note names. Unless the quantity names an element, that atom can be of another element from one member to the next, as the one that binds comes first. Outside metals each face has its own zero, its vacuum level, so a change of binding energy between faces includes that of their potentials, and spectra wouldn't show it as it stands. Members can differ in their site and coverage, and their own records have the known errors."], "members": [{"member": "HNMe2", "note": "1s of N in HNMe2, bonded to H and 2 C, and to Al of the surface; its sort is unchecked against measurements", "r²SCAN": 400.33, "RPBE": 400.33, "PBEsol": 400.37}, {"member": "HNEtMe", "note": "1s of N in HNEtMe, bonded to H and 2 C, and to Al of the surface; its sort is unchecked against measurements", "r²SCAN": 400.18, "RPBE": 400.2, "PBEsol": 400.23}, {"member": "HNEt2", "note": "1s of N in HNEt2, bonded to H and 2 C, and to Al of the surface; its sort is unchecked against measurements", "r²SCAN": 399.97, "RPBE": 400.0, "PBEsol": 400.03}], "agreement": {"margin": 0.1, "all methods": {"on_each_member's_sign": {"agree": 3, "disagree": 0}, "on_each_pair's_order": {"agree": 3, "disagree": 0}}, "RPBE against r²SCAN": {"on_each_member's_sign": {"agree": 3, "disagree": 0}, "on_each_pair's_order": {"agree": 3, "disagree": 0}, "mean_difference": 0.0167, "mean_absolute_difference_as_percent_of_the_mean_size": 0.0, "mean_absolute_difference_in_changes_between_members_as_percent_of_their_mean_size": 8.3}, "PBEsol against r²SCAN": {"on_each_member's_sign": {"agree": 3, "disagree": 0}, "on_each_pair's_order": {"agree": 3, "disagree": 0}, "mean_difference": 0.05, "mean_absolute_difference_as_percent_of_the_mean_size": 0.0, "mean_absolute_difference_in_changes_between_members_as_percent_of_their_mean_size": 5.6}}}, {"quantity": "shift of the named atom's line from the free molecule's, in eV", "methods_and_checks": ["Plane-wave PAW DFT in VASP 6.6.1, as the difference of total energies with and without a core hole, corrected on a surface for the hole's periodic images. Each functional takes the same structure, which r²SCAN+rVV10 in our DFT code relaxed, mostly from a learned potential's proposal. Each element's binding energies are tied to one measured line, so the functionals' agreement on their size shows little, and it's their changes between members that test them. The runs have a frozen core, and on our test molecules r²SCAN's 2p shifts of Al, Si, P and S were on average 6 to 7% larger than all-electron PySCF's, by up to 0.6 eV, and some metals' were off by as large a share or more. A small shift whose initial- and final-state parts nearly cancel can be off by a larger one. A member with unlike atoms of an element gives the sort that its note names. Unless the quantity names an element, that atom can be of another element from one member to the next, as the one that binds comes first. Outside metals each face has its own zero, its vacuum level, so a change of binding energy between faces includes that of their potentials, and spectra wouldn't show it as it stands. Members can differ in their site and coverage, and their own records have the known errors."], "members": [{"member": "HNMe2", "note": "1s of N in HNMe2, bonded to H and 2 C, and to Al of the surface; counted from free HNMe2's N bonded to H and 2 C; its sort is unchecked against measurements", "r²SCAN": 0.29, "RPBE": 0.11, "PBEsol": 0.22}, {"member": "HNEtMe", "note": "1s of N in HNEtMe, bonded to H and 2 C, and to Al of the surface; counted from free HNEtMe's N bonded to H and 2 C; its sort is unchecked against measurements", "r²SCAN": 0.37, "RPBE": 0.2, "PBEsol": 0.3}, {"member": "HNEt2", "note": "1s of N in HNEt2, bonded to H and 2 C, and to Al of the surface; counted from free HNEt2's N bonded to H and 2 C; its sort is unchecked against measurements", "r²SCAN": 0.36, "RPBE": 0.21, "PBEsol": 0.31}], "agreement": {"margin": 0.1, "all methods": {"on_each_member's_sign": {"agree": 3, "disagree": 0}, "on_each_pair's_order": {"agree": 0, "disagree": 0, "too_close_to_tell": 3}}, "RPBE against r²SCAN": {"on_each_member's_sign": {"agree": 3, "disagree": 0}, "on_each_pair's_order": {"agree": 0, "disagree": 0, "too_close_to_tell": 3}, "mean_difference": -0.167, "mean_absolute_difference_as_percent_of_the_mean_size": 49.0, "mean_absolute_difference_in_changes_between_members_as_percent_of_their_mean_size": null}, "PBEsol against r²SCAN": {"on_each_member's_sign": {"agree": 3, "disagree": 0}, "on_each_pair's_order": {"agree": 0, "disagree": 0, "too_close_to_tell": 3}, "mean_difference": -0.0633, "mean_absolute_difference_as_percent_of_the_mean_size": 18.6, "mean_absolute_difference_in_changes_between_members_as_percent_of_their_mean_size": null}}}, {"quantity": "C 1s binding energy from the Fermi level, in eV", "methods_and_checks": ["Plane-wave PAW DFT in VASP 6.6.1, as the difference of total energies with and without a core hole, corrected on a surface for the hole's periodic images. Each functional takes the same structure, which r²SCAN+rVV10 in our DFT code relaxed, mostly from a learned potential's proposal. Each element's binding energies are tied to one measured line, so the functionals' agreement on their size shows little, and it's their changes between members that test them. The runs have a frozen core, and on our test molecules r²SCAN's 2p shifts of Al, Si, P and S were on average 6 to 7% larger than all-electron PySCF's, by up to 0.6 eV, and some metals' were off by as large a share or more. A small shift whose initial- and final-state parts nearly cancel can be off by a larger one. A member with unlike atoms of an element gives the sort that its note names. Unless the quantity names an element, that atom can be of another element from one member to the next, as the one that binds comes first. Outside metals each face has its own zero, its vacuum level, so a change of binding energy between faces includes that of their potentials, and spectra wouldn't show it as it stands. Members can differ in their site and coverage, and their own records have the known errors."], "members": [{"member": "HNMe2", "note": "1s of C in HNMe2, bonded to 3 H and N; its own record has a doubt; its sort is unchecked against measurements. With a hole in every cell the work function is under 2 eV, so the species probably draws too many electrons.", "r²SCAN": 286.08, "RPBE": 286.07, "PBEsol": 286.0}, {"member": "HNEtMe", "note": "1s of C in HNEtMe, bonded to 2 H, N and C; its own record has a doubt; its sort is unchecked against measurements. With a hole in every cell the work function is under 2 eV, so the species probably draws too many electrons.", "r²SCAN": 286.06, "RPBE": 286.07, "PBEsol": 286.04}, {"member": "HNEt2", "note": "1s of C in HNEt2, bonded to 2 H, N and C; its own record has a doubt; its sort is unchecked against measurements. With a hole in every cell the work function is under 2 eV, so the species probably draws too many electrons.", "r²SCAN": 286.01, "RPBE": 286.01, "PBEsol": 285.98}], "agreement": {"margin": 0.1, "all methods": {"on_each_member's_sign": {"agree": 3, "disagree": 0}, "on_each_pair's_order": {"agree": 0, "disagree": 0, "too_close_to_tell": 3}}, "RPBE against r²SCAN": {"on_each_member's_sign": {"agree": 3, "disagree": 0}, "on_each_pair's_order": {"agree": 0, "disagree": 0, "too_close_to_tell": 3}, "mean_difference": 0.0, "mean_absolute_difference_as_percent_of_the_mean_size": 0.0, "mean_absolute_difference_in_changes_between_members_as_percent_of_their_mean_size": null}, "PBEsol against r²SCAN": {"on_each_member's_sign": {"agree": 3, "disagree": 0}, "on_each_pair's_order": {"agree": 0, "disagree": 0, "too_close_to_tell": 3}, "mean_difference": -0.0433, "mean_absolute_difference_as_percent_of_the_mean_size": 0.0, "mean_absolute_difference_in_changes_between_members_as_percent_of_their_mean_size": null}}}, {"quantity": "shift from the substrate's own line, of a surface atom that the species has changed, in eV", "methods_and_checks": ["Plane-wave PAW DFT in VASP 6.6.1, as the difference of total energies with and without a core hole, corrected on a surface for the hole's periodic images. Each functional takes the same structure, which r²SCAN+rVV10 in our DFT code relaxed, mostly from a learned potential's proposal. Each element's binding energies are tied to one measured line, so the functionals' agreement on their size shows little, and it's their changes between members that test them. The runs have a frozen core, and on our test molecules r²SCAN's 2p shifts of Al, Si, P and S were on average 6 to 7% larger than all-electron PySCF's, by up to 0.6 eV, and some metals' were off by as large a share or more. A small shift whose initial- and final-state parts nearly cancel can be off by a larger one. A member with unlike atoms of an element gives the sort that its note names. Unless the quantity names an element, that atom can be of another element from one member to the next, as the one that binds comes first. Outside metals each face has its own zero, its vacuum level, so a change of binding energy between faces includes that of their potentials, and spectra wouldn't show it as it stands. Members can differ in their site and coverage, and their own records have the known errors."], "members": [{"member": "HNMe2", "note": "2p3/2 of surface Al bonded to 6 Ni and 2 Al, and to N of the species; its sort is unchecked against measurements", "r²SCAN": 0.3, "RPBE": 0.3, "PBEsol": 0.3}, {"member": "HNEtMe", "note": "2p3/2 of surface Al bonded to 6 Ni and 2 Al, and to N of the species; its sort is unchecked against measurements", "r²SCAN": 0.29, "RPBE": 0.29, "PBEsol": 0.29}, {"member": "HNEt2", "note": "2p3/2 of surface Al bonded to 6 Ni and 2 Al, and to N of the species; its sort is unchecked against measurements", "r²SCAN": 0.3, "RPBE": 0.3, "PBEsol": 0.31}], "agreement": {"margin": 0.1, "all methods": {"on_each_member's_sign": {"agree": 3, "disagree": 0}, "on_each_pair's_order": {"agree": 0, "disagree": 0, "too_close_to_tell": 3}}, "RPBE against r²SCAN": {"on_each_member's_sign": {"agree": 3, "disagree": 0}, "on_each_pair's_order": {"agree": 0, "disagree": 0, "too_close_to_tell": 3}, "mean_difference": 0.0, "mean_absolute_difference_as_percent_of_the_mean_size": 0.0, "mean_absolute_difference_in_changes_between_members_as_percent_of_their_mean_size": null}, "PBEsol against r²SCAN": {"on_each_member's_sign": {"agree": 3, "disagree": 0}, "on_each_pair's_order": {"agree": 0, "disagree": 0, "too_close_to_tell": 3}, "mean_difference": 0.00333, "mean_absolute_difference_as_percent_of_the_mean_size": 1.1, "mean_absolute_difference_in_changes_between_members_as_percent_of_their_mean_size": null}}}]}